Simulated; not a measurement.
{"formula": "Ba2InGaO5", "space_group": "Imma", "property": "point defect", "of": {"defect": "Si on Ga's site"}, "method": {"name": "r²SCAN supercell at one k-point, searched from several starting structures in PBEsol, corrected for its size, and set against HSE06's band edges", "program": "VASP 6.6.1, with our DFT code for the band edges and the permittivity, and pydefect 0.10.1 for the correction", "known_error": "Twenty donors' levels were 0.15 eV from measured ones on average, but the seven deeper than 0.1 eV were 0.4 off and the worst 1.4; formation energies were 0.5 eV off for Schottky and Frenkel pairs, nearly all in halides, and a like calculation of neutral oxygen vacancies was 0.8 eV off."}, "notes": ["Charges from +1 to −1 were calculated, in a supercell of 90 atoms whose images lie 12.2 Å apart. There, at one mean-value k-point, away from Γ, VASP relaxed eleven defect structures with PBEsol, and then, with r²SCAN, the best at each charge that the defect held. A relaxation stops, often at its first step in the second functional, once it is predicted to gain under 4 meV more in the first or 8 meV in the second, and that gain is counted. One that runs out of steps may have up to 50 meV left. The size correction (after Kumagai and Oba) uses a static permittivity of 14.2 to 20.0 by axis.", "The remaining notes are on the crystal's structure and ground state.", "The gap of an oxide of Zn, Cd, In or tetravalent Sn in r²SCAN is often half the real one."], "caution": "Some of these results are doubtful; see the notes after them.", "structure": {"cell": {"a": 5.939, "b": 15.535, "c": 6.136}, "sites": [["Ba", "8h", 0, 0.1191, 0.5057], ["In", "4a", 0, 0, 0], ["Ga", "4e", 0, 0.25, 0.0651], ["O", "4c", 0.25, 0.25, 0.25], ["O", "8g", 0.25, 0.0113, 0.25], ["O", "8h", 0, 0.1459, 0.9296]], "relaxed_in": "r²SCAN", "starting_structure": "a calculated one from the Materials Project"}, "values": {"host_band_gap_eV": 2.91, "stable_charges": [1, 0], "transition_levels": [{"charges": "+1/0", "above_valence_band_eV": 2.89, "below_conduction_band_eV": 0.02, "kind": "shallow donor"}], "formation_energy_with_fermi_level_at_valence_band_top_eV": {"+1": -1.44, "0": 1.45}, "formation_energy_with_fermi_level_in_mid_gap_eV": 0.01, "growth_for_these_energies": {"favours_the_defect": "most", "chemical_potentials_from_elements_at_0_K_eV": {"Si": -4.69, "Ga": -1.0}, "in_equilibrium_with": ["solid InO from Alexandria", "solid Ba₂SiO₄ from the Materials Project"]}}, "ground_state": {"method": "r²SCAN", "program": "our DFT code", "energy_above_hull_meV_per_atom": 0, "magnetic_order": "none"}, "notes_on_the_results": {"notes": ["Aligned by the mean electrostatic potential, HSE06's valence-band top lies 0.60 eV below r²SCAN's, and its conduction-band bottom 0.23 eV above r²SCAN's, whose gap is 2.08 eV with the supercell's settings. Unless it is said below, a deep level stays put while those edges move, so its depth changes by that edge's shift.", "The level (+1/0) is shallow: no deeper state of its electron was found by a search that began in PBEsol, and a hydrogen-like model with a calculated band mass of 0.29 free-electron masses binds it by roughly 0.015 eV.", "At a charge of +1, it has 4 O at 1.62 to 1.67 Å, where Ga had 4 O at 1.82 to 1.87 Å.", "With the Fermi level at the valence-band top, the formation energy is 6.64 eV at a charge of −1. By these runs that charge is never stable, and in a larger cell the defect may not keep it.", "O₂ is taken as no richer than at 1000 K and 1 bar, and all else is at 0 K. With the Fermi level less than 1.44 eV above the valence-band top its energy is below zero, so it would form until it had pushed the Fermi level back.", "Only the nearest neighbours are listed, so longer bonds may be left out. HSE06 often makes so wide a gap too narrow, by a few tenths of an eV or, in the widest, by over 2 eV, so levels may lie further from one edge or both than is given, and one just inside the true gap may be missed. The edges' error also passes into the formation energies of charged states, and of those with a shallow or localised carrier.", "The remaining notes are on the crystal's structure and ground state.", "The crystal's relaxation began in space group Ima2 with 18 atoms in the primitive cell, and ended within 0.03 Å of the higher symmetry of space group Imma."]}, "run_times": {"this_property": ["Our DFT code, r²SCAN single point, 2 runs (18 atoms): 20 s (32 k-points) and 43 s (144 k-points) on 4 vCPUs (AMD EPYC).", "Our DFT code, HSE06 single point (18 atoms, 32 k-points): 62 s on 16 vCPUs (AMD EPYC).", "Our DFT code, r²SCAN single point with band energies (18 atoms, 64 k-points, bands at 4 k-points): 27 s on 4 vCPUs (AMD EPYC).", "Our DFT code, r²SCAN DFPT Γ-point phonons, permittivity and Born charges with their ground state (18 atoms, 64 k-points, further k-points of its own for the field's response): 2.1 min on 16 vCPUs (Intel Xeon).", "pydefect, finite-size charge corrections, 10 runs: 2 to 3 s each on 4 vCPUs (AMD EPYC), summing to 23 s.", "Its runs, timed or not, include those on the perfect crystal, and any on an element, but not those behind its hull of competing phases."]}}